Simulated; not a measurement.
{"formula": "Ga3AlO6", "space_group": "P-1", "property": "point defect", "of": {"defect": "Si on Ga's site", "site": ["Ga", "2i", 0.1054, 0.1787, 0.7049]}, "method": {"name": "HSE06 supercell at one k-point, with the atoms held where r²SCAN left them after a search in PBEsol, and corrected for its size", "program": "VASP 6.6.1, with our DFT code for the band gap and the permittivities, and pydefect 0.10.1 for the correction", "known_error": "Twenty donors' levels were 0.13 eV from measured ones on average, but the eight deeper than 0.1 eV were 0.3 off and the worst 1.2."}, "notes": ["Only the nearest neighbours are listed, so longer bonds may be left out.", "The remaining notes are on the crystal's structure and ground state.", "The gap in r²SCAN is typically 20 to 30% too narrow, by our tests."], "caution": "Some of these results are doubtful; see the notes after them.", "values": {"host_band_gap_eV": 4.63, "stable_charges": [1, 0], "transition_levels": [{"charges": "+1/0", "above_valence_band_eV": 4.59, "below_conduction_band_eV": 0.04, "kind": "shallow donor"}]}, "structure": {"cell": {"a": 6.001, "b": 6.244, "c": 6.498, "alpha": 71.31, "beta": 62.51, "gamma": 76.06}, "sites": [["Ga", "2i", 0.0764, 0.3186, 0.1892], ["Ga", "2i", 0.1054, 0.1787, 0.7049], ["Ga", "2i", 0.401, 0.8149, 0.2957], ["Al", "2i", 0.4206, 0.6808, 0.8207], ["O", "2i", 0.0618, 0.6551, 0.0613], ["O", "2i", 0.1294, 0.9929, 0.248], ["O", "2i", 0.2335, 0.3286, 0.3884], ["O", "2i", 0.2851, 0.6709, 0.6145], ["O", "2i", 0.3706, 0.998, 0.7633], ["O", "2i", 0.4497, 0.352, 0.9365]], "relaxed_in": "r²SCAN", "starting_structure": "an ordered model of a disordered alloy, made by putting other elements into a structure from the Materials Project or the Crystallography Open Database and relaxing it with the learned potential PET-OMat"}, "ground_state": {"method": "r²SCAN", "program": "our DFT code", "energy_above_hull_meV_per_atom": 3, "magnetic_order": "none"}, "notes_on_the_results": {"notes": ["Charges from +1 to −1 were calculated, in a supercell of 100 atoms whose images lie 10.4 Å apart. There, at one mean-value k-point, away from Γ, VASP relaxed eleven defect structures with PBEsol, and then, with r²SCAN, the best at each charge that the defect held. A relaxation stops, often at its first step in the second functional, once it is predicted to gain under 4 meV more in the first or 8 meV in the second, and that gain is counted. One that runs out of steps may have up to 50 meV left. The size correction (after Kumagai and Oba) uses a static permittivity of 9.2 to 11.9 by axis. Of three sites it is on the one that is lowest at a charge of +1, by 0.06 and 0.64 eV in PBEsol. Its other charges were started only there, and on another site its levels may differ.", "VASP then ran HSE06 on two of the defect's structures and on the perfect cell, with the atoms held. Those are the states that were stable in r²SCAN or might become so, and the hybrid hasn't tested any other charge. The valence-band top is the perfect cell's highest level, moved by r²SCAN's step from its k-point to the true top, and the gap of 4.6 eV is HSE06's by our DFT code.", "As the Fermi level rises through the gap, the defect's charge goes from +1 to 0. (+1/0) is shallow: no deeper state of its electron was found, and a hydrogen-like model with a calculated band mass of 0.31 free-electron masses binds it by roughly 0.039 eV. No negative state was found to be stable in the gap.", "Counting from the valence-band top, the study from r²SCAN's energies, in the same gap, has (+1/0) shallow, about 0.039 eV from the conduction-band bottom by a hydrogen-like model.", "At a charge of +1, it has 4 O at 1.65 Å, where Ga had 4 O at 1.83 to 1.87 Å.", "In HSE06 some of the charge is in a band at a charge of 0, so that state is left out.", "At a charge of −1 the extra electrons spread widely from each of the search's usual starting structures that settled in PBEsol, whose conduction band lies too low. So four distorted starting structures were relaxed again at a k-point where that band lies 1.01 eV higher. The lowest structure that kept those electrons localised was relaxed in r²SCAN at the usual k-point, and kept them there too.", "These further numbers aren't settled. A state at a charge of 0 isn't counted, since some of the charge is in a band. If it is counted, then by HSE06's own states, at +1 and 0, (+1/0) lies 0.39 eV inside the conduction band. The energy of so spread an electron depends on the cell. At its one k-point, the perfect crystal's lowest empty level lies 0.68 eV above the conduction-band bottom, and the electron gains up to 0.13 eV by exchange with itself.", "A shallow level's depth isn't the hybrid's own, since the model takes its mass and permittivity from the study in r²SCAN. HSE06 often makes so wide a gap too narrow, by a few tenths of an eV or, in the widest, by over 2 eV, so levels may lie further from one edge or both than is given, and one just inside the true gap may be missed."]}, "run_times": {"this_property": ["Our DFT code, r²SCAN single point (20 atoms, 48 k-points): 13 s on 4 vCPUs (AMD EPYC).", "Our DFT code, HSE06 single point with band energies (20 atoms, 3×3×3 k-mesh, bands at 2 k-points): 47 s on 16 vCPUs (AMD EPYC).", "Our DFT code, r²SCAN single point with band energies (20 atoms, 100 k-points, bands at 4 k-points): 10 s on 16 vCPUs (AMD EPYC).", "Our DFT code, r²SCAN DFPT Γ-point phonons, permittivity and Born charges with their ground state (20 atoms, 48 k-points, further k-points of its own for the field's response): 53 s on 16 vCPUs (AMD EPYC).", "pydefect, finite-size charge corrections, 12 runs: 2 to 4 s each on 4 vCPUs, summing to 29 s.", "Its runs, timed or not, include those on the perfect crystal, and the semilocal search for the defect's structures."]}}